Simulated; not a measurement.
{"material": "amorphous SiO₂/largely crystalline HfO₂ with an oxide layer of 75% P and 25% Ta", "family": "dipole layers between amorphous silica and largely crystalline hafnia", "design": {"dopant": "Ta", "codopant": "P", "share": 75}, "added_cations_1e14_per_cm2": {"P": 5.44, "Ta": 1.81}, "method": "Learned potentials made this structure. NEP89 quenched the two films, and PET-MAD relaxed them, and then, with every mass set to 25 u, melted the middle of the stack at 5000 K, held it at 3200 K for 4.5 ps, cooled it to 1400 K in 9 ps and then to 100 K, and relaxed it. r²SCAN at 500 eV (PAW, Γ point, dipole correction) then relaxed it for up to 12 steps, towards 0.12 eV/Å. Atoms tagged 0 stayed where the potentials put them, and those tagged 2 moved as one body. The undoped stacks' and crystalline oxides' values were calculated beforehand in the DFT code, with the same PAW files. A threshold shift is the vacuum step of a blank, which is the same stack with a layer of HfO₂, less this stack's. In trials with P alone, no chain of bonds joined the silica to the hafnia in 3 of 16 cells. The shift of such a cell is that of two separate faces with the oxide between them, and not of a bonded gate stack.", "check_against_measurements": "This method missed its check: for six elements, differences between mean shifts were 0.32 V off, where 0.25 was allowed and predicting no change gives 0.44. That supports a large change's direction, and not its size. The other quantities are unchecked.", "limits": "There is no silicon channel, gate metal or fixed charge, and the layer was put at the interface by hand. The potentials have no explicit long-range electrostatics. PET-MAD's energies favour large dipoles more than r²SCAN's do, so it probably exaggerates differences between layers. The slab's free faces can set its gap. The melt's height is fixed by an assumed volume for each oxide, which the added thickness mostly repeats.", "note": "This is one small glass. Its step scatters from glass to glass by 0.6 to 1.2 V, depending on the layer, so only the mean of many is a prediction. A state's shares are as the DFT code divides it among the atoms, and another division would give other shares.", "zero_of_the_shifts": "The blank only adds HfO₂ to HfO₂, which should shift nothing, yet its vacuum step lies 0.26 ± 0.05 V from that of the stack with no layer, for an unknown cause. So the zero of these shifts is unsure by about that much, and those from the blank were mostly more negative than the measured ones.", "r2SCAN": {"vacuum_step_hafnia_less_silica_eV": -2.975, "slab_gap_eV": 2.486, "highest_filled_state_shares": {"O": 0.96, "Si": 0.01, "Hf": 0.0, "P": 0.04, "Ta": 0.0}, "lowest_empty_state_shares": {"O": 0.36, "Si": 0.0, "Hf": 0.18, "P": 0.01, "Ta": 0.45}, "threshold_shift_V": 2.227, "largest_force_left_eV_per_angstrom": 1.615, "dopants": {"P": {"effective_coordination_number": 3.74, "oxygen_bond_angstrom": 1.531, "share_of_its_oxygens_on_Si": 0.13, "share_of_its_oxygens_on_Hf": 0.61}, "Ta": {"effective_coordination_number": 4.78, "oxygen_bond_angstrom": 1.924, "share_of_its_oxygens_on_Si": 0.0, "share_of_its_oxygens_on_Hf": 0.82}}, "Si_O_Si_bridges": 46, "oxygens_on_one_Si": 4, "O_O_bonds": 0}, "structure_from_the_learned_potentials": {"cell_angstrom": [10.5, 10.5, 30.0], "elements": "O Si Si O Si Si O O O O O O O O Si Si O Si O O Si O Si O O O O O O O O O Si Si Si Si O Si O O O O O O O O O Si Si Si O O Si O Si Si Si O O Si O Si O O O O O O O O Si O O O O Hf O Hf Hf O O Hf O O Hf O O O O O O O O O Hf O O O O Hf Hf O Hf Hf Hf O O Hf O Hf O O Hf Hf Hf O Hf O Hf Hf O Hf O O O O O O O O O O O O Hf O O Hf O O Hf Hf O O O P P O O O O O P P O O Ta P O P O O O O O O O O O O O Ta", "tags": "0011110101001001111010101000011110000011100111111000010001011110000010012121122121112112222211121212122112222122222112121111111221211112222112121111111111111111111111111111", "positions_angstrom": [[3.792, 8.636, 7.573], [7.759, 6.128, 5.84], [9.832, 1.136, 9.341], [5.855, 0.167, 14.455], [0.074, 8.685, 8.864], [2.112, 9.399, 11.011], [2.529, 9.743, 5.643], [4.01, 5.278, 9.763], [0.84, 8.974, 7.447], [9.667, 7.352, 8.871], [9.82, 1.981, 7.975], [0.315, 0.647, 5.955], [1.122, 8.539, 10.082], [5.934, 2.507, 5.549], [5.158, 8.145, 8.314], [5.794, 0.628, 12.934], [8.08, 3.538, 11.752], [3.204, 1.064, 9.046], [4.577, 1.611, 12.505], [5.305, 6.587, 7.931], [0.844, 1.418, 11.851], [7.894, 6.068, 7.451], [4.739, 5.297, 11.214], [7.062, 10.428, 5.503], [6.459, 2.991, 9.685], [6.581, 5.103, 5.391], [7.075, 1.338, 7.701], [5.059, 8.904, 5.266], [7.426, 7.683, 5.43], [5.25, 8.38, 9.886], [2.438, 6.419, 13.508], [6.314, 0.313, 9.939], [7.392, 4.152, 10.419], [0.003, 4.905, 5.978], [1.467, 10.311, 6.728], [2.9, 5.617, 5.772], [6.392, 8.9, 7.571], [5.436, 4.038, 5.857], [4.108, 4.043, 11.991], [4.586, 6.626, 12.143], [8.601, 1.498, 10.308], [0.161, 3.307, 5.825], [8.515, 2.015, 5.652], [6.334, 5.274, 10.923], [1.333, 10.386, 12.028], [0.642, 1.561, 10.219], [3.289, 2.288, 10.145], [8.47, 1.976, 11.858], [6.108, 1.572, 8.945], [7.073, 1.446, 6.083], [10.377, 5.223, 7.577], [4.625, 1.343, 8.281], [3.629, 8.592, 5.937], [8.577, 4.849, 9.551], [6.535, 8.962, 5.932], [9.963, 1.967, 6.355], [4.356, 5.309, 8.196], [2.016, 2.399, 12.382], [9.2, 5.596, 5.257], [3.504, 2.569, 11.746], [3.092, 10.248, 10.01], [6.156, 9.431, 10.708], [9.709, 10.042, 9.089], [1.372, 5.433, 5.304], [4.016, 4.548, 5.185], [2.956, 5.472, 7.398], [5.168, 4.098, 7.472], [2.117, 0.875, 7.802], [9.914, 1.721, 12.56], [3.246, 7.139, 5.365], [9.157, 5.873, 8.43], [7.265, 1.204, 12.576], [4.276, 7.424, 24.815], [7.277, 8.065, 18.621], [0.778, 10.238, 24.77], [6.175, 8.601, 20.324], [4.248, 8.848, 21.17], [0.778, 3.618, 23.28], [4.278, 8.87, 23.292], [9.213, 4.55, 18.862], [6.03, 5.033, 22.798], [2.222, 4.976, 20.588], [5.368, 6.797, 19.617], [7.775, 3.985, 21.182], [4.277, 3.617, 23.282], [1.218, 8.526, 16.328], [6.637, 8.124, 16.21], [6.03, 10.283, 22.808], [0.777, 4.983, 24.755], [7.775, 10.237, 24.769], [7.78, 4.984, 24.755], [2.528, 5.032, 22.799], [7.65, 6.557, 20.854], [6.649, 4.659, 18.838], [2.615, 9.916, 20.531], [7.775, 2.18, 24.811], [4.695, 5.045, 17.12], [7.775, 7.424, 24.813], [2.399, 1.032, 17.992], [6.026, 6.28, 24.385], [0.289, 2.466, 19.453], [4.275, 2.178, 24.813], [0.778, 8.871, 23.295], [7.774, 1.428, 18.433], [5.052, 9.219, 15.477], [2.528, 2.503, 22.997], [9.528, 7.757, 23.003], [7.777, 8.871, 23.294], [9.526, 10.283, 22.813], [6.102, 5.139, 20.745], [6.026, 7.756, 23.002], [2.527, 10.284, 22.81], [9.527, 6.278, 24.385], [9.526, 1.036, 24.394], [2.527, 6.279, 24.385], [1.982, 9.024, 18.776], [9.287, 5.474, 20.821], [0.777, 2.18, 24.809], [9.631, 10.098, 20.69], [6.027, 1.032, 24.392], [0.984, 0.768, 20.076], [2.447, 7.45, 17.605], [9.08, 6.775, 11.764], [5.621, 1.761, 18.39], [0.642, 3.669, 21.112], [0.051, 8.354, 13.99], [10.023, 1.587, 17.8], [9.526, 2.504, 22.999], [4.281, 10.236, 24.767], [9.531, 9.496, 18.642], [4.278, 4.983, 24.755], [1.976, 5.67, 16.518], [0.805, 9.077, 21.215], [7.471, 0.041, 17.099], [5.893, 6.61, 17.65], [9.528, 5.032, 22.797], [6.025, 2.504, 22.998], [7.776, 3.619, 23.28], [2.528, 7.758, 23.003], [4.223, 4.344, 21.027], [0.661, 10.414, 17.548], [2.527, 1.034, 24.392], [7.969, 9.072, 21.175], [0.777, 7.424, 24.814], [9.43, 7.551, 16.225], [10.402, 8.5, 15.423], [2.797, 1.23, 16.509], [8.988, 1.496, 20.108], [6.569, 0.307, 19.996], [1.946, 3.64, 18.884], [3.944, 0.287, 16.178], [9.754, 9.857, 16.0], [3.43, 7.339, 12.979], [8.076, 7.74, 12.165], [3.123, 2.746, 16.337], [1.523, 0.794, 15.792], [2.973, 4.431, 17.376], [7.928, 4.504, 17.963], [5.495, 9.756, 12.11], [5.169, 0.64, 19.337], [4.178, 8.187, 14.07], [4.249, 7.766, 16.963], [7.397, 7.981, 13.434], [7.866, 3.124, 17.33], [4.86, 9.72, 18.797], [7.612, 8.674, 10.982], [7.732, 5.669, 17.007], [0.642, 6.205, 20.574], [4.02, 1.01, 20.286], [2.963, 8.395, 11.925], [2.881, 5.946, 18.882], [8.22, 8.824, 17.156]]}, "structure_after_r2SCAN": {"cell_angstrom": [10.5, 10.5, 30.0], "elements": "O Si Si O Si Si O O O O O O O O Si Si O Si O O Si O Si O O O O O O O O O Si Si Si Si O Si O O O O O O O O O Si Si Si O O Si O Si Si Si O O Si O Si O O O O O O O O Si O O O O Hf O Hf Hf O O Hf O O Hf O O O O O O O O O Hf O O O O Hf Hf O Hf Hf Hf O O Hf O Hf O O Hf Hf Hf O Hf O Hf Hf O Hf O O O O O O O O O O O O Hf O O Hf O O Hf Hf O O O P P O O O O O P P O O Ta P O P O O O O O O O O O O O Ta", "tags": "0011110101001001111010101000011110000011100111111000010001011110000010012121122121112112222211121212122112222122222112121111111221211112222112121111111111111111111111111111", "positions_angstrom": [[3.792, 8.636, 7.573], [7.759, 6.128, 5.84], [9.733, 1.094, 9.31], [5.406, 0.344, 14.391], [-0.019, 8.718, 8.808], [2.06, 9.432, 10.965], [2.529, 9.743, 5.643], [3.98, 5.318, 9.761], [0.84, 8.974, 7.447], [9.64, 7.354, 8.862], [9.82, 1.981, 7.975], [0.315, 0.647, 5.955], [0.971, 8.694, 10.066], [5.934, 2.507, 5.549], [5.158, 8.145, 8.314], [5.644, 0.655, 12.853], [8.032, 3.503, 11.744], [3.192, 1.078, 9.02], [4.512, 1.616, 12.229], [5.305, 6.587, 7.931], [0.766, 1.344, 11.836], [7.894, 6.068, 7.451], [4.652, 5.312, 11.238], [7.062, 10.428, 5.503], [6.423, 2.979, 9.696], [6.581, 5.103, 5.391], [7.075, 1.338, 7.701], [5.059, 8.904, 5.266], [7.426, 7.683, 5.43], [5.359, 8.328, 9.896], [2.324, 6.608, 13.671], [6.307, 0.288, 9.937], [7.342, 4.162, 10.428], [0.003, 4.905, 5.978], [1.467, 10.311, 6.728], [2.9, 5.617, 5.772], [6.392, 8.9, 7.571], [5.436, 4.038, 5.857], [3.95, 4.063, 11.972], [4.441, 6.591, 12.23], [8.536, 1.458, 10.319], [0.161, 3.307, 5.825], [8.515, 2.015, 5.652], [6.247, 5.224, 10.98], [1.353, 10.352, 12.109], [0.561, 1.383, 10.214], [3.139, 2.365, 10.029], [8.384, 1.937, 11.865], [6.11, 1.554, 8.952], [7.073, 1.446, 6.083], [10.377, 5.223, 7.577], [4.625, 1.343, 8.281], [3.629, 8.592, 5.937], [8.516, 4.829, 9.521], [6.535, 8.962, 5.932], [9.963, 1.967, 6.355], [4.356, 5.309, 8.196], [1.924, 2.374, 12.313], [9.2, 5.596, 5.257], [3.388, 2.599, 11.626], [3.083, 10.281, 10.018], [6.24, 9.402, 10.73], [9.542, 10.035, 8.936], [1.372, 5.433, 5.304], [4.016, 4.548, 5.185], [2.956, 5.472, 7.398], [5.168, 4.098, 7.472], [2.117, 0.875, 7.802], [9.838, 1.652, 12.545], [3.246, 7.139, 5.365], [9.157, 5.873, 8.43], [7.167, 1.203, 12.643], [3.243, 7.298, 24.16], [6.385, 7.695, 18.045], [-0.254, 10.113, 24.116], [5.269, 8.257, 19.702], [3.271, 8.707, 20.402], [-0.255, 3.493, 22.626], [3.246, 8.744, 22.638], [8.219, 4.23, 18.25], [4.997, 4.908, 22.144], [1.17, 4.853, 19.887], [4.341, 6.532, 18.956], [6.748, 3.81, 20.54], [3.244, 3.492, 22.628], [0.332, 8.515, 15.54], [5.767, 7.793, 15.65], [4.997, 10.158, 22.154], [-0.256, 4.858, 24.1], [6.743, 10.112, 24.115], [6.747, 4.859, 24.101], [1.495, 4.906, 22.145], [6.544, 6.378, 20.277], [5.675, 4.404, 18.185], [1.57, 9.733, 19.85], [6.742, 2.054, 24.156], [3.614, 4.792, 16.565], [6.742, 7.299, 24.159], [1.384, 0.939, 17.226], [4.994, 6.154, 23.73], [-0.796, 2.367, 18.808], [3.243, 2.052, 24.159], [-0.255, 8.746, 22.641], [6.918, 1.078, 17.711], [4.422, 9.559, 15.48], [1.496, 2.378, 22.343], [8.495, 7.632, 22.349], [6.745, 8.745, 22.639], [8.494, 10.158, 22.159], [5.038, 4.885, 20.068], [4.994, 7.631, 22.348], [1.494, 10.159, 22.156], [8.494, 6.153, 23.731], [8.493, 0.911, 23.74], [1.494, 6.154, 23.73], [0.984, 8.888, 18.062], [8.21, 5.316, 20.182], [-0.255, 2.054, 24.155], [8.621, 9.957, 20.054], [4.994, 0.907, 23.737], [-0.038, 0.614, 19.339], [1.502, 7.321, 16.808], [8.923, 6.556, 11.608], [4.809, 1.596, 17.713], [-0.387, 3.503, 20.473], [-0.999, 8.41, 13.305], [8.984, 1.432, 17.144], [8.494, 2.379, 22.345], [3.249, 10.11, 24.112], [8.441, 9.444, 18.018], [3.246, 4.858, 24.101], [0.884, 5.594, 15.832], [-0.219, 8.936, 20.552], [6.376, -0.432, 16.522], [4.908, 6.335, 16.968], [8.495, 4.906, 22.143], [4.993, 2.379, 22.344], [6.743, 3.494, 22.626], [1.495, 7.632, 22.348], [3.159, 4.147, 20.382], [-0.311, 10.294, 16.917], [1.494, 0.909, 23.738], [6.993, 8.886, 20.547], [-0.255, 7.299, 24.16], [8.676, 7.307, 15.594], [9.46, 8.409, 14.778], [1.682, 1.194, 15.727], [7.929, 1.326, 19.47], [5.538, -0.143, 19.21], [0.848, 3.523, 18.217], [2.899, 0.417, 15.32], [8.693, 9.643, 15.414], [3.308, 7.436, 12.962], [8.065, 7.594, 12.166], [1.868, 2.725, 15.551], [0.402, 0.672, 15.095], [1.843, 4.32, 16.674], [6.944, 4.202, 17.31], [5.509, 9.738, 12.102], [4.231, 0.372, 18.458], [3.943, 8.506, 13.875], [3.352, 7.508, 16.374], [7.066, 7.511, 13.221], [6.879, 2.84, 16.669], [3.935, 9.614, 17.568], [7.736, 8.782, 11.14], [6.834, 5.393, 16.384], [-0.448, 6.022, 19.927], [3.048, 0.681, 19.373], [2.812, 8.234, 11.718], [1.775, 5.859, 18.213], [7.297, 8.397, 16.532]]}, "run_times": ["melt and quench of 2 cells with the learned potential PET-MAD, 64 runs (172 atoms): 2,113 to 5,304 s each on 4 vCPUs (AMD EPYC, Intel Xeon).", "r²SCAN relaxation, 128 runs (172 atoms): 117 to 1,075 s each on 16 vCPUs (AMD EPYC, Intel Xeon).", "HSE06 single point, 4 runs (172 atoms): 440 to 732 s each on 16 vCPUs (AMD EPYC, Intel Xeon)."]}